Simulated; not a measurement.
{"formula": "K2Pa2O5F2", "space_group": "I4/mmm", "property": "relaxed structure and formation energy", "method": {"name": "r²SCAN", "program": "dft", "known_error": "On compounds of Pa to Cm in our tests, with or without rVV10, it missed over 50 measured formation enthalpies by 0.07 to 0.08 eV per atom and 147 volumes by 2.2% on average. Its competing phases and elements may have used any of our builds. Put on one zero, their energies agreed within 0.13 meV per atom in nine of ten, but about one magnetic run in fifty ended in another state."}, "notes": ["A learned potential took the relaxation's first steps, and DFT finished it. No distortion of lower symmetry was looked for, except any that an order of spins or orbitals brings, so the crystal may be unstable against one.", "The values with spin–orbit coupling rest on a further run, with no atom moved. All the others leave it out. With Pa to Cm we haven't tested the coupling's effect on the formation energy against measurement, and it can differ much between functionals and between programs.", "The hull is built from a list of measured and predicted phases of these elements, in the same method. Most of those were relaxed by a learned potential and then loosely by DFT, which in a few left the potential's cell as it was.", "In our tests the cohesive energies of Th to Cm missed by up to 1 eV per atom.", "A label such as O1 counts that element's sites, in the structure's order.", "The formation energy is relative to bcc K, tetragonal Pa, O₂ molecules and F₂ molecules.", "Our list of phases has no other structure of this formula, so none was compared.", "Few compounds of Pa have been made, so a missing competing phase is likelier than usual.", "Protactinium has no stable isotope, so this crystal is radioactive.", "Where empty 5f levels set the gap, that in r²SCAN can be far narrower than a hybrid functional's, and we haven't tested it against measurement.", "With spin–orbit coupling a gap in r²SCAN is usually too narrow, so it needn't be nearer the real one than the gap without."], "structure": {"cell": {"a": 4.253, "c": 22.807}, "sites": [["K", "4e", 0, 0, 0.3107], ["Pa", "4e", 0, 0, 0.0929], ["O", "2a", 0, 0, 0], ["O", "8g", 0, 0.5, 0.1073], ["F", "4e", 0, 0, 0.1961]], "relaxed_in": "r²SCAN", "before_relaxation": {"source": "a calculated one from the Alexandria database", "space_group": "I4/mmm", "cell": {"a": 4.284, "c": 23.007}, "sites": [["K", "4e", 0, 0, 0.3111], ["Pa", "4e", 0, 0, 0.0924], ["O", "2a", 0, 0, 0], ["O", "8g", 0, 0.5, 0.1059], ["F", "4e", 0, 0, 0.1955]]}}, "values": {"formation_energy_eV_per_atom": -3.488, "energy_above_hull_meV_per_atom": 54, "cohesive_energy_eV_per_atom": 6.25, "band_gap_eV": 3.16, "gap_is_direct": false, "least_direct_gap_eV": 3.32, "density_g_per_cm3": 5.3, "volume_Å3_per_atom": 18.75, "magnetic_order": "none", "formation_energy_with_spin_orbit_eV_per_atom": -3.507, "band_gap_with_spin_orbit_eV": 2.53, "least_direct_gap_with_spin_orbit_eV": 2.78, "dimensions_of_bonding": 3, "is_polar": false, "nearest_neighbours_Å": {"Pa–O": 2.12, "Pa–F": 2.35, "K–F": 2.62}, "neighbours": {"K": "5 F (1 at 2.62 and 4 at 3.01 Å) and 4 O at 2.83 Å", "Pa": "5 O (1 at 2.12 and 4 at 2.15 Å) and 1 F at 2.35 Å [PaO₅F octahedron, angles 81 to 99°]", "O1": "2 Pa at 2.12 Å (180° apart)", "O2": "2 Pa at 2.15 Å (162° apart) and 2 K at 2.83 Å", "F": "1 Pa at 2.35 Å and 5 K (1 at 2.62 and 4 at 3.01 Å)"}, "shortest_distances_of_other_pairs_Å": {"K–Pa": 3.72}, "lowest_mixture_of_other_formulas": [{"formula": "K2Pa4O11", "space_group": "R-3c", "share_of_atoms": 0.703, "formation_energy_eV_per_atom": -3.594, "structure_is_by_analogy": true}, {"formula": "K3PaF8", "space_group": "I4/mmm", "share_of_atoms": 0.198, "formation_energy_eV_per_atom": -3.665, "structure_is_by_analogy": true}, {"formula": "KF", "space_group": "Fm-3m", "share_of_atoms": 0.099, "formation_energy_eV_per_atom": -2.929, "structure_is_from": "the Materials Project"}], "energy_above_that_mixture_meV_per_atom": 54}, "notes_on_the_results": {"notes": ["Through its 5 O and 1 F, Pa shares corners with 5 Pa (Pa–O–Pa 162 to 180°). That count leaves out K.", "No moments survive from a start with parallel spins.", "The band gap is indirect, from Γ to the zone-boundary point k = (0.5, 0.5, 0). The least direct gap lies at Γ. Here k is in the reciprocal axes of the conventional cell."]}, "run_times": {"relaxation_and_ground_state": ["The learned potential PET-MAD, first guess at the structure, which DFT may not use (11 atoms): 14 s on 4 vCPUs (Intel Xeon).", "r²SCAN single point, 3 runs (11 atoms): from 9 s (49 k-points) to 16 s (243 k-points) on 4 vCPUs (Intel Xeon), summing to 38 s.", "r²SCAN relaxation (11 atoms, 49 k-points, 6 steps): 17 s on 4 vCPUs (Intel Xeon).", "r²SCAN single point with band energies, 2 runs (11 atoms, 49 k-points): 12 s (bands at 15 k-points) and 19 s (bands at 47 k-points) on 4 vCPUs (Intel Xeon).", "r²SCAN+SOC single point with band energies, 2 runs (11 atoms, 49 k-points): 9 s (bands at 9 k-points) and 20 s (with a search for the band edges over many further k-points) on 16 vCPUs (Intel Xeon).", "Together these used 14 vCPU-minutes."]}}